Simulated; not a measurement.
{"formula": "SnB4O7", "space_group": "Pmn2_1", "property": "Seebeck coefficient against doping and temperature", "of": {"carriers": "holes"}, "method": {"name": "Boltzmann equation at a constant relaxation time, on HSE06's bands with spin–orbit coupling, as our own script fitted them to its levels and r²SCAN's", "program": "The DFT code and BoltzTraP2 26.3.1", "known_error": "In our only tests with gaps over 1 eV in r²SCAN, on three oxides and TiCoSb, whose gaps reach 2.2 eV, it fell short of all 14 measured coefficients, typically by a third. Our checks add no k-points between the lines that a note describes, so a value can occasionally be off by several times what they show, above all where many bands cross near an edge, as in a supercell."}, "notes": ["Each mass is that of one parabolic band with as many holes and the same conductivity or Seebeck coefficient.", "The values without an axis are for grains of all orientations side by side.", "While one sign of carrier conducts, the coefficient depends on how the relaxation time changes with energy, and not on its length. The second set of values has scattering in proportion to the density of states, which in doped crystals missed measurements by more, nearly always falling short, and sometimes had the wrong sign.", "Doping only moves the Fermi level in the static crystal's bands, which is crude at 10²¹ per cm³. Phonon drag and polarons are left out, and whether the crystal can be so doped or so heated isn't calculated.", "The remaining notes are on the crystal's structure and ground state.", "The measured crystal that matches it was made under high pressure, and may be only metastable at normal pressure.", "The gap in r²SCAN is typically 20 to 30% too narrow, by our tests."], "caution": "Some of these results are doubtful; see the notes after them.", "structure": {"cell": {"a": 10.872, "b": 4.451, "c": 4.237}, "sites": [["Sn", "2a", 0, 0.1705, 0], ["B", "4b", 0.1227, 0.6721, 0.445], ["B", "4b", 0.2489, 0.8238, 0.9143], ["O", "2a", 0, 0.768, 0.3361], ["O", "4b", 0.1382, 0.7273, 0.7744], ["O", "4b", 0.143, 0.3591, 0.3645], ["O", "4b", 0.2189, 0.8713, 0.2684]], "relaxed_in": "r²SCAN", "starting_structure": "a measured one from the Crystallography Open Database"}, "values": {"net_doping_per_cm3": [1e+18, 1e+19, 1e+20, 1e+21], "seebeck_coefficient_microvolt_per_K": {"300 K": [556, 359, 176, 62], "600 K": [664, 466, 274, 124], "900 K": [733, 535, 340, 168]}, "seebeck_coefficient_with_scattering_by_density_of_states_microvolt_per_K": {"300 K": [499, 302, 122, 15], "600 K": [589, 391, 200, 53], "900 K": [651, 453, 258, 96]}, "seebeck_coefficient_by_axis_microvolt_per_K": {"a": {"300 K": [553, 356, 171, 20], "600 K": [632, 434, 238, 57], "900 K": [675, 476, 279, 92]}, "b": {"300 K": [558, 362, 180, 78], "600 K": [680, 482, 292, 142], "900 K": [753, 555, 360, 184]}, "c": {"300 K": [555, 358, 177, 78], "600 K": [679, 481, 291, 145], "900 K": [756, 558, 363, 189]}}, "conductivity_over_relaxation_time_1e18_per_ohm_m_s": {"300 K": [0.017, 0.17, 1.6, 13], "600 K": [0.015, 0.15, 1.4, 12], "900 K": [0.013, 0.13, 1.3, 11]}, "conductivity_over_relaxation_time_by_axis_1e18_per_ohm_m_s": {"a": {"300 K": [0.019, 0.19, 1.8, 11], "600 K": [0.015, 0.15, 1.4, 8.5], "900 K": [0.01, 0.1, 0.99, 6.6]}, "b": {"300 K": [0.017, 0.17, 1.6, 15], "600 K": [0.016, 0.16, 1.5, 15], "900 K": [0.015, 0.15, 1.5, 14]}, "c": {"300 K": [0.015, 0.15, 1.5, 13], "600 K": [0.014, 0.14, 1.4, 13], "900 K": [0.014, 0.14, 1.4, 13]}}, "fermi_level_below_the_valence_band_top_eV": {"300 K": [-0.1, -0.04, 0.03, 0.18], "600 K": [-0.27, -0.15, -0.02, 0.16], "900 K": [-0.46, -0.28, -0.1, 0.13]}, "conductivity_mass_in_electron_masses": {"300 K": [1.7, 1.7, 1.7, 2.2], "600 K": [1.9, 1.9, 2.0, 2.3], "900 K": [2.2, 2.2, 2.2, 2.5]}, "seebeck_mass_in_electron_masses": {"300 K": [1.6, 1.6, 1.7, 2.1], "600 K": [1.9, 1.9, 1.9, 2.3], "900 K": [2.1, 2.1, 2.2, 2.4]}, "highest_power_factor_over_relaxation_time_1e10_W_per_m_K2_s": {"300 K": 5.4, "600 K": 19, "900 K": 32}, "doping_at_that_power_factor_per_cm3": {"300 K": 2e+20, "600 K": 1e+21, "900 K": 1e+21}, "seebeck_coefficient_at_that_power_factor_microvolt_per_K": {"300 K": 120, "600 K": 124, "900 K": 168}, "gap_of_these_bands_eV": 4.75}, "ground_state": {"method": "r²SCAN", "program": "dft", "energy_above_hull_meV_per_atom": 0, "magnetic_order": "none"}, "notes_on_the_results": {"notes": ["The bands are r²SCAN's, corrected by a fit to HSE06's own levels at 38 k-points. Near the edges the fit misses a point that is left out of it by about 1 meV, on average.", "The bands have a gap of 4.75 eV, against a gap of 4.01 eV in r²SCAN with spin–orbit coupling.", "Within 0.3 eV of their top, the valence bands have maxima at the zone-boundary point k = (0, 0.5, 0) (one valley) and at the zone-boundary point k = (0.5, 0.5, 0) (one valley, with one spin, 0.18 eV lower). Here k is in the reciprocal axes of the conventional cell. Valleys with a barrier of under 15 meV between them count as one. Where the coupling parts the spins, a valley that is named for a point may lie beside it. Where two bands cross, the interpolation can make the crossing look like a valley.", "The sums count the calculated bands' states within 1.2 eV of the band edges, with BoltzTraP2's limit on the Fermi function's argument (fd._FD_XMAX) set to 60. For the second set, our script finds the mean squared velocity at each energy in bins of 0.005 meV, on up to eight randomly shifted k-meshes.", "BoltzTraP2 interpolated the bands from 677 k-points that symmetry leaves distinct, and misses further points near the edges by about 1 meV. The crystal's lattice planes lie up to 10.9 Å apart, so each k-point near a band edge was put on a line of 16 across the zone, at right angles to those planes. As a check, the sums were repeated with lines of half as many, and with a Fourier series that is smoother from one line to the next, each time with other random shifts. That changes the given tables of Seebeck coefficients and conductivities by 2% or less, with a coefficient's size taken as at least 86 μV/K and at most 500.", "The highest power factor is sought among the dopings of 10¹⁷ to 10²¹ per cm³ that give the coefficient the carriers' own sign, and leave the Fermi level within 0.5 eV of the gap. At 600 and 900 K it is still rising at one of those limits."]}, "run_times": {"this_property": ["r²SCAN+SOC single point with band energies, 10 runs (24 atoms, 60 k-points): from 25 s (bands at 8 k-points) to 3.0 min (bands at 110 k-points) on 16 vCPUs, summing to 16 min.", "Gaussian-process model of a hybrid's correction to the bands, 3 runs: 1 s each on 4 vCPUs (AMD EPYC), summing to 3 s.", "HSE06+SOC single point with band energies, 2 runs (24 atoms, 18 k-points, light settings): 3.6 min (bands at 12 k-points) and 4.5 min (bands at 18 k-points) on 16 vCPUs (AMD EPYC).", "BoltzTraP2, band interpolation and Boltzmann transport, 3 runs (24 atoms, 8 bands): from 17 s (374 irreducible k-points) to 25 s (677 irreducible k-points) on 4 vCPUs (AMD EPYC), summing to 61 s.", "BoltzTraP2, band interpolation and search for valleys (24 atoms, 8 bands, 136 irreducible k-points): 3 s on 4 vCPUs (AMD EPYC).", "Together these used 6.5 vCPU-hours."]}}